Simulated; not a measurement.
{"formula": "YAl3N4", "space_group": "Cm", "property": "point defect", "of": {"defect": "Mg on Y's site"}, "method": {"name": "HSE06 supercell at one k-point, with the atoms relaxed from where r²SCAN left them after a search in PBEsol, and corrected for its size, with r²SCAN's changes of energy in a larger supercell of 144 atoms", "program": "VASP 6.6.1, with our DFT code for the band gap and the permittivities, and pydefect 0.10.1 for the correction", "known_error": "Only two deep acceptors' levels were checked, which were 0.06 and 0.13 eV deeper than measured; those tests had no larger supercell and no relaxation in the hybrid."}, "notes": ["Charges from +1 to −1 were calculated, in a supercell of 72 atoms whose images lie 9.8 Å apart. There, at one mean-value k-point, away from Γ, VASP relaxed 14 defect structures with PBEsol, and then, with r²SCAN, the best at each charge that the defect held. A relaxation stops, often at its first step in the second functional, once it is predicted to gain under 4 meV more in the first or 8 meV in the second, and that gain is counted. One that runs out of steps may have up to 50 meV left. The size correction (after Kumagai and Oba) uses a static permittivity of 9.6 to 11.5 by axis.", "This Mg has no valence electron left to give once the defect's charge is −1, so at +1 the further holes are on the host's atoms, some of which may have formed a new bond. Only the nearest neighbours are listed, so longer bonds may be left out.", "The remaining notes are on the crystal's structure and ground state.", "The gap in r²SCAN is typically 20 to 30% too narrow, by our tests."], "caution": "Some of these results are doubtful; see the notes after them.", "values": {"host_band_gap_eV": 3.74, "stable_charges": [1, 0, -1], "transition_levels": [{"charges": "+1/0", "above_valence_band_eV": 0.72, "below_conduction_band_eV": 3.02}, {"charges": "0/-1", "above_valence_band_eV": 0.98, "below_conduction_band_eV": 2.76}], "capture_of_a_carrier": {"charge_before": 0, "captures": "electron", "zero_phonon_line_eV": 2.76, "relaxation_energy_eV": 0.84, "mean_phonon_energy_meV": 67, "huang_rhys_factor": 12.5, "classical_barrier_to_nonradiative_capture_eV": 1.11, "emission_peak_if_radiative_eV": 1.93, "emission_width_at_300_K_eV": 0.6}}, "structure": {"cell": {"a": 11.845, "b": 3.27, "c": 5.734, "beta": 118.32}, "sites": [["Y", "2a", 0, 0, 0], ["Al", "2a", 0.236, 0, 0.8851], ["Al", "2a", 0.4981, 0, 0.4855], ["Al", "2a", 0.7509, 0, 0.4139], ["N", "2a", 0.0531, 0, 0.6809], ["N", "2a", 0.3038, 0, 0.2897], ["N", "2a", 0.5733, 0, 0.2668], ["N", "2a", 0.7878, 0, 0.784]], "relaxed_in": "r²SCAN", "starting_structure": "an ordered model of a disordered alloy, made by putting other elements into a structure from the Materials Project or the Crystallography Open Database and relaxing it with the learned potential PET-OMat"}, "ground_state": {"method": "r²SCAN", "program": "our DFT code", "energy_above_hull_meV_per_atom": 276, "magnetic_order": "none"}, "notes_on_the_results": {"notes": ["VASP then relaxed the perfect cell and four of the defect's structures in HSE06, on the same lattice. The perfect cell's atoms moved by up to 0.01 Å, which gained 0.02 eV, and the defect's structures were given the same moves beforehand. The valence-band top is the perfect cell's highest level, moved by r²SCAN's step from its k-point to the true top. The gap of 3.74 eV is HSE06's by our DFT code on r²SCAN's structure, plus the 0.03 eV by which relaxing widened it at the cell's k-point.", "With r²SCAN, VASP also relaxed the states that are stable or nearly so in a larger supercell, of 144 atoms whose images lie 12.4 Å apart, and corrected them likewise. That changed their energies by −0.24 eV at +1, −0.10 eV at 0 and −0.06 eV at −1. HSE06 wasn't run in that cell, and its energies at those charges are given the same changes. A still larger cell might move a level by up to as much again, either way.", "As the Fermi level rises through the gap, the defect's charge goes from +1 to 0, then −1. (+1/0) lies 0.72 eV above the valence-band top and 3.02 eV below the conduction-band bottom. (0/−1) lies 0.98 eV above the valence-band top and 2.76 eV below the conduction-band bottom.", "Counting from the valence-band top, the study from r²SCAN's energies, in HSE06's gap of 3.71 eV on r²SCAN's structure, has (+1/0) at 0.60 eV; (0/−1) at 1.20 eV.", "At a charge of −1, it has 4 N at 2.00 to 2.08 Å, where Y had 4 N at 2.12 to 2.21 Å. At a charge of 0, with one unpaired electron and 73% of the atoms' spin on two N, it has 4 N at 2.02 Å, where Y had 4 N at 2.12 to 2.21 Å. At a charge of +1, it has 4 N at 1.96 to 2.00 Å, where Y had 4 N at 2.12 to 2.21 Å, and lies 0.4 Å off the site, and 2 N atoms have moved 0.8 Å towards the defect's site.", "The defect's own relaxation in HSE06 gained 0.02 eV at +1, 0.02 eV at 0 and 0.00 eV at −1.", "At a charge of 0 the defect can capture an electron from the conduction-band bottom, which frees 2.76 eV. The atoms then move, by 2.0 amu^½ Å in mass-weighted distance, and give 0.84 eV to phonons, so the emission peaks at 1.93 eV. Of that relaxation, 0.21 eV is the correction for the cell's size, mostly for the ions' polarisation beyond it. The motion and its forces are only those within the cell. By the forces that set off that motion, the phonons' mean energy is 67 meV, and so the Huang–Rhys factor is 13. That makes the band 0.56 eV wide at half its height in the cold, and 0.60 eV at 300 K. The two states' parabolas cross 1.1 eV up, which is the classical barrier to capture without light. Any error in HSE06's gap passes into these energies. Stiff modes rule the phonons' mean energy, so the Huang–Rhys factor is a lower bound. In our one test, HSE06 put the emission of C in GaN 0.6 eV too low.", "HSE06 often makes so wide a gap too narrow, by a few tenths of an eV or, in the widest, by over 2 eV, so levels may lie further from one edge or both than is given, and one just inside the true gap may be missed."]}, "run_times": {"this_property": ["Our DFT code, r²SCAN single point (8 atoms, 96 k-points): 4 s on 4 vCPUs (AMD EPYC).", "Our DFT code, HSE06 single point with band energies (8 atoms, 108 k-points, bands at 3 k-points): 39 s on 16 vCPUs (AMD EPYC).", "Our DFT code, r²SCAN single point with band energies (8 atoms, 225 k-points, bands at 4 k-points): 8 s on 4 vCPUs (AMD EPYC).", "Our DFT code, r²SCAN DFPT Γ-point phonons, permittivity and Born charges with their ground state (8 atoms, 96 k-points, further k-points of its own for the field's response): 10 s on 16 vCPUs (AMD EPYC).", "pydefect, finite-size charge corrections, 26 runs: 2 to 3 s each on 4 vCPUs, summing to 58 s.", "Its runs, timed or not, include those on the perfect crystal, and the semilocal search for the defect's structures."]}}